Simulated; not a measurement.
{"formula": "V6FeRu", "space_group": "Cmmm", "property": "orbital make-up of the electronic states", "method": {"name": "r²SCAN, with Löwdin's projections of the states", "program": "our DFT code", "known_error": "In our tests on 61 crystals, our DFT code and VASP agreed within 0.05 eV on a centre and 1 point on a share nine times in ten, but another choice of orbitals often changes a share by 10 to 60% of itself, and typically moves a centre by 0.1 eV, or by 0.3 for an early metal's d and 0.7 for a metal's p."}, "notes": ["Our DFT code projects the states on free atoms' orbitals, made orthogonal by Löwdin's method, and our own script averages over energy, so counts and shares are approximate.", "A shell's centre is the mean energy of the middle 80% of its filled states, over all its element's atoms, and its marks are the means around their 10% and 90% points. Its count includes its share of the bonds, so a formally empty shell has one too.", "Energies are from the Fermi level, and states are counted down to −12 eV, or −17 for V 3d. A shell may have gaps between its marks, so its centre is a mean and needn't be a level. Weight in a distant band can pull a mark far out, and the centre too.", "Densities of states are of both spins, and are converged to about 5%, except beside narrow peaks and in dips. Those at the Fermi level are averaged over about 0.1 eV, so beside a steep edge they take in its tail.", "The rest of the states lies in shells that aren't named, such as most elements' outer s, or in no orbital, as between the atoms. Most metals' empty p shells aren't projected on, so their neighbours' counts and shares take in part of that weight.", "The remaining notes are on the crystal's structure and ground state.", "r²SCAN puts the magnetic metals Cr, Fe and Co too low in energy beside many of their compounds, so one that has been made can seem unstable, most of all where that element is among its competing phases.", "r²SCAN can give a metal moments that are too large, or that the real one lacks, and can choose the wrong order."], "values": {"filled_shells": {"V 3d": {"electrons_per_atom": 4.0, "centre_eV": -1.74, "lower_mark_eV": -3.8, "upper_mark_eV": -0.4}, "Fe 3d": {"electrons_per_atom": 6.8, "centre_eV": -2.3, "lower_mark_eV": -3.7, "upper_mark_eV": -0.9}, "Ru 4d": {"electrons_per_atom": 7.3, "centre_eV": -3.4, "lower_mark_eV": -4.4, "upper_mark_eV": -1.7}}, "states_at_the_fermi_level_per_eV_per_atom": 0.58, "mean_states_per_eV_per_atom_in_ranges_from_the_fermi_level": {"−1.5 to 0 eV": 1.23, "−0.3 to 0 eV": 0.68, "0 to 0.3 eV": 0.67, "0 to 1.5 eV": 1.06}, "shares_at_the_fermi_level_percent": {"V 3d": 69, "Fe 3d": 11, "Ru 4d": 5, "the rest": 15}, "states_at_the_fermi_level_per_eV_per_atom_of_its_element": {"V 3d": 0.54, "Fe 3d": 0.5, "Ru 4d": 0.23}}, "structure": {"cell": {"a": 5.881, "b": 8.353, "c": 4.17}, "sites": [["V", "4e", 0.25, 0.25, 0], ["V", "4h", 0.2466, 0, 0.5], ["V", "4j", 0, 0.2479, 0.5], ["Fe", "2a", 0, 0, 0], ["Ru", "2b", 0.5, 0, 0]], "relaxed_in": "r²SCAN", "starting_structure": "a calculated one from the Alexandria database"}, "ground_state": {"method": "r²SCAN", "program": "our DFT code", "energy_above_hull_meV_per_atom": 28, "magnetic_order": "ferrimagnetic"}, "notes_on_the_results": {"notes": ["Within 1.5 eV of the Fermi level the density of states, per eV and atom and averaged over about 0.1 eV, is highest (1.88) at +1.45 eV. Within 1.5 eV of the Fermi level it is lowest (0.56) at −0.05 eV."]}, "run_times": {"this_property": ["Our DFT code, r²SCAN single point with density of states (8 atoms, 576 k-points, 3,136-point k-mesh for the density of states, spin-polarised): 69 s on 16 vCPUs (AMD EPYC)."]}}